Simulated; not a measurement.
{"formula": "ZnNiSnF6", "space_group": "P312", "property": "magnetic ordering temperature, exchange couplings and magnons", "method": {"name": "r²SCAN+U (U = 2.4 eV on Ni) fit to collinear orders' energies, with a classical Monte Carlo", "program": "The DFT code and UppASD 6.0.2", "known_error": "On oxides and fluorides with a U it was mostly too low, and came within a quarter of the measured ordering temperature for 7 of 9 in our first test but only 1 of 11 in a second, where it gave 0.1 to 2 times the measured one, and it was far too high for a ferromagnetic iodide."}, "notes": ["These values belong to the calculated collinear order, which may well not be the real one, and another order would have others.", "The couplings are from the energies of collinear orders, with the relaxed crystal held. 16 runs were made, in cells of up to 36 atoms. The k-meshes have 18 to 48 points.", "The model leaves out anisotropy, which can hold a collinear order against a small gain.", "The Curie–Weiss temperature is much rougher than an ordering temperature, and can have the wrong sign where couplings compete.", "A coupling's neighbours are the number of such pairs that an atom of its first site has, on average.", "With the same couplings, quantum spins S would have mean-field and Curie–Weiss temperatures (S + 1)/S times as large as these classical ones.", "With a U the couplings and magnons may still be too strong. Classical spins order too low, which can hide that in the temperature.", "The values leave out spin–orbit coupling.", "The remaining notes are on the crystal's structure and ground state.", "In our tests on five chlorides and bromides, the gap in r²SCAN with a U was up to 1.5 eV too narrow. We have tested no fluoride, whose gap may be several eV too narrow.", "r²SCAN+U can choose the wrong magnetic order, or give one to a crystal that really has none."], "caution": "Some of these results are doubtful; see the notes after them.", "values": {"neel_temperature_K": null, "mean_field_temperature_K": null, "curie_weiss_temperature_K": -3.2, "model_keeps_the_order": false, "magnon_bandwidth_meV": null, "mean_spins_with_what_they_induce_μB": {"Ni": 2.0}, "chief_couplings": [{"pair": "Ni–Ni", "distance_Å": 5.13, "neighbours": 2, "spins": "opposed", "J_meV": -0.16}, {"pair": "Ni–Ni", "distance_Å": 5.3, "neighbours": 6, "spins": "67% opposed", "J_meV": -0.06}, {"pair": "Ni–Ni", "distance_Å": 7.38, "neighbours": 6, "spins": "33% opposed", "J_meV": -0.03}, {"pair": "Ni–Ni", "distance_Å": 7.38, "neighbours": 6, "spins": "33% opposed", "J_meV": 0.01}]}, "structure": {"cell": {"a": 5.299, "c": 5.13}, "sites": [["Zn", "1a", 0, 0, 0], ["Ni", "1c", "1/3", "2/3", 0], ["Sn", "1f", "2/3", "1/3", 0.5], ["F", "6l", 0.0306, 0.3365, 0.7852]], "relaxed_in": "r²SCAN+U (U = 2.4 eV on Ni)", "starting_structure": "a calculated one from the Alexandria database"}, "ground_state": {"method": "r²SCAN+U", "program": "dft", "energy_above_hull_meV_per_atom": 49, "magnetic_order": "antiferromagnetic"}, "notes_on_the_results": {"notes": ["They are fitted to E = −Σ J e·e over pairs of unit vectors, so a positive J favours parallel spins. There are 5 couplings, out to 9.2 Å, which take in those of longer bonds. Of the couplings, 1 is too small to tell from none, and taken as none. The fit misses the energies by 0.00 meV per spin, where those energies span 0.62 meV per spin.", "All of one atom's couplings add up to: Ni +0.41 meV. In such a sum each counts as positive where it favours this order. In the model, parallel spins lie 0.62 meV per spin above this order, with the structure held.", "Cooled in UppASD, the model ends in a spiral or canted state, 0.05 meV per spin below this order. That gain is 20.2% of the cooled state's energy. In that state the Ni–Ni pairs at 5.30 Å that are parallel in this order have a mean cosine of −0.50, and the Ni–Ni pairs at 5.30 Å that are opposed in this order have a mean cosine of −0.50.", "In a classical Monte Carlo (UppASD) the cooled state orders at 1.1 K, against 2.0 K in mean field. Since that state isn't the collinear order that was calculated, neither of its temperatures is given as a value."]}, "run_times": {"this_property": ["r²SCAN+U single point, 6 runs (18 atoms, spin-polarised): from 17 s (48 k-points) to 26 s (36 k-points) on 4 vCPUs (AMD EPYC), summing to 2.2 min.", "r²SCAN+U single point, 10 runs (36 atoms, spin-polarised): from 12 s (18 k-points) to 23 s (24 k-points) on 16 vCPUs (AMD EPYC), summing to 3.2 min.", "UppASD, classical Heisenberg Monte Carlo temperature scan with the model's ground state (2 spins and 20 couplings per cell, supercells of some thousands of spins): 42 s on 16 vCPUs (AMD EPYC).", "Together these used 72 vCPU-minutes."]}}